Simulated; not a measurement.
{"formula": "AgPd2AuF8", "space_group": "P-1", "property": "relaxed structure and formation energy", "method": {"name": "r²SCAN+rVV10", "program": "dft", "known_error": "On layered crystals in our tests, it missed measured formation enthalpies by 0.08 eV per atom and volumes by 1.9% on average; but in 131 F-rich crystals, r²SCAN+rVV10, mostly without a U, made every volume smaller than the measured one, by 6% on average. Its competing phases and elements may have used any of our builds. Put on one zero, their energies agreed within 0.13 meV per atom in nine of ten, but about one magnetic run in fifty ended in another state."}, "notes": ["The values with spin–orbit coupling rest on a further run, with no atom moved and the spins started along c. All the others leave it out.", "The hull is built from a list of measured and predicted phases of these elements, in the same method. Most of those were relaxed by a learned potential and then loosely by DFT, which in a few left the potential's cell as it was.", "In our tests the cohesive energies of 22 transition metals missed by 0.4 eV per atom on average, and a compound carries its elements' errors in proportion.", "A label such as F1 counts that element's sites, in the structure's order.", "Our list of phases has no other structure of this formula, so none was compared.", "Its gap is called direct or indirect in the zone of the magnetic cell, which is twice as large as the crystal's primitive cell and folds its bands.", "Without a U, the gap in r²SCAN+rVV10 of a compound with moments on an open d shell can be several times too narrow.", "With spin–orbit coupling a gap in r²SCAN+rVV10 is usually too narrow, so it needn't be nearer the real one than the gap without.", "r²SCAN+rVV10 can choose the wrong magnetic order, or give one to a crystal that really has none."], "structure": {"cell": {"a": 4.093, "b": 4.944, "c": 8.215, "alpha": 87.7, "beta": 86.74, "gamma": 87.42}, "sites": [["Ag", "1a", 0, 0, 0], ["Pd", "2i", 0.4899, 0.5046, 0.2475], ["Au", "1b", 0, 0, 0.5], ["F", "2i", 0.1062, 0.7548, 0.2968], ["F", "2i", 0.1252, 0.7338, 0.8032], ["F", "2i", 0.3895, 0.2615, 0.4411], ["F", "2i", 0.4124, 0.2512, 0.9407]], "relaxed_in": "r²SCAN+rVV10", "before_relaxation": {"source": "a calculated one from the Alexandria database", "space_group": "P-1", "cell": {"a": 4.632, "b": 5.074, "c": 8.042, "alpha": 87.56, "beta": 83.18, "gamma": 88.08}, "sites": [["Ag", "1a", 0, 0, 0], ["Pd", "2i", 0.4831, 0.5039, 0.2506], ["Au", "1b", 0, 0, 0.5], ["F", "2i", 0.151, 0.7739, 0.2858], ["F", "2i", 0.1852, 0.7524, 0.7862], ["F", "2i", 0.3366, 0.2852, 0.4575], ["F", "2i", 0.3673, 0.2776, 0.9485]]}}, "values": {"formation_energy_eV_per_atom": -1.258, "energy_above_hull_meV_per_atom": 106, "cohesive_energy_eV_per_atom": 3.17, "band_gap_eV": 0.11, "gap_is_direct": false, "least_direct_gap_eV": 0.2, "density_g_per_cm3": 6.71, "volume_Å3_per_atom": 13.81, "magnetic_order": "antiferromagnetic", "kind_of_order_is_decided_in_this_method": true, "net_moment_μB_per_formula_unit": 0.0, "formation_energy_with_spin_orbit_eV_per_atom": -1.262, "band_gap_with_spin_orbit_eV": 0.0, "dimensions_of_bonding": 2, "is_polar": false, "nearest_neighbours_Å": {"Pd–F": 1.96, "Au–F": 2.12, "Ag–F": 2.15}, "neighbours": {"Ag": "8 F (4 at 2.15 to 2.16 and 4 at 2.72 to 2.73 Å)", "Pd": "4 F (2 at 1.96 and 2 at 1.99 Å) [PdF₄ square, angles 86 to 93°]", "Au": "8 F (4 at 2.12, 2 at 2.82 and 2 at 2.83 Å) [AuF₄ square, angles 85 to 95°]", "F1": "1 Pd at 1.99 Å, 1 Au at 2.12 Å (Pd–F–Au 130°) and 1 Ag at 2.73 Å", "F2": "1 Pd at 1.96 Å and 1 Ag at 2.15 Å (Pd–F–Ag 133°)", "F3": "1 Pd at 1.99 Å and 2 Au at 2.12 and 2.82 Å", "F4": "1 Pd at 1.96 Å and 2 Ag at 2.16 and 2.72 Å"}, "shortest_distances_of_other_pairs_Å": {"Ag–Pd": 3.71, "Pd–Au": 3.72}, "lowest_mixture_of_other_formulas": [{"formula": "PdF3", "space_group": "R-3", "share_of_atoms": 0.533, "formation_energy_eV_per_atom": -1.502, "structure_is_from": "our own calculations"}, {"formula": "Ag2PdF6", "space_group": "P-3", "share_of_atoms": 0.3, "formation_energy_eV_per_atom": -1.447, "structure_is_by_analogy": true}, {"formula": "AgAuF4", "space_group": "I4/mcm", "share_of_atoms": 0.1, "formation_energy_eV_per_atom": -1.293, "structure_is_from": "the Materials Project"}, {"formula": "Au", "share_of_atoms": 0.067}], "energy_above_that_mixture_meV_per_atom": 106}, "notes_on_the_results": {"notes": ["DFT reaches this structure both by itself and after a learned potential has taken the relaxation's first steps. No distortion of lower symmetry was looked for, except any that an order of spins or orbitals brings, so the crystal may be unstable against one.", "Through its 8 F, Ag shares edges with 2 Ag, 2 Pd and 2 Au, and corners with 4 Pd. Through its 4 F, Pd shares edges with 1 Ag and 1 Au, and corners with 2 Ag and 2 Au. Through its 8 F, Au shares edges with 2 Ag, 2 Pd and 2 Au, and corners with 4 Pd.", "The strongest bonds, judged by their lengths, form layers, and the shortest contact between those is F–F at 2.71 Å. The longer bonds between the layers, of which the shortest is Ag–F at 2.72 Å, would make it count as three-dimensional if all were about 0.1 Å shorter, so calling it layered says little about how firmly the layers hold.", "The formation energy is relative to fcc Ag, fcc Pd (ferromagnetic in r²SCAN+rVV10, unlike the real metal; the moments lower that metal by about 10 meV per Pd atom), fcc Au and F₂ molecules.", "With spin–orbit coupling any gap is at most 0.05 eV."]}, "run_times": {"relaxation_and_ground_state": ["The learned potential PET-MAD, first guess at the structure, which DFT may not use (12 atoms): 16 s on 4 vCPUs (AMD EPYC).", "r²SCAN+rVV10 single point, 31 runs: from 7 s (12 atoms, 160 k-points, light settings) to 37 s (24 atoms, 96 k-points, spin-polarised, light settings) on 16 vCPUs (AMD EPYC), summing to 8.1 min.", "r²SCAN+rVV10 relaxation, 7 runs (spin-polarised): from 12 s (12 atoms, 96 k-points, 2 steps) to 93 s (24 atoms, 288 k-points, 2 steps) on 16 vCPUs (AMD EPYC), summing to 5.5 min.", "r²SCAN+rVV10 single point with band energies, 3 runs (24 atoms, spin-polarised): from 18 s (40 k-points, bands at 14 k-points) to 82 s (288 k-points, bands at 227 k-points) on 16 vCPUs (AMD EPYC), summing to 2.6 min.", "r²SCAN+rVV10+SOC single point with band energies (24 atoms, 40 k-points, bands at 14 k-points): 77 s on 16 vCPUs (AMD EPYC).", "Together these used 4.7 vCPU-hours."]}}